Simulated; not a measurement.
{"series": "Core levels after adsorption of the compounds MI4 on Si(100)-(2×1), with one OH and one H on each dimer, and every OH on the same side of the row", "what_changes": "the central atom M", "about": "These values are gathered from the members' own records, and the series may have further members that aren't given here. A pair of members is compared in the methods that have both. The methods disagree on it if two put it in opposite orders, each by more than any stated margin, and it's otherwise too close to tell if one is within that margin. Signs are counted likewise. A percentage is null where the mean size is within the margin. Agreement between methods doesn't show that they're right.", "quantities": [{"quantity": "shift of the named atom's line from the free molecule's, in eV", "methods_and_checks": ["Plane-wave PAW DFT in VASP 6.6.1, as the difference of total energies with and without a core hole, corrected on a surface for the hole's periodic images. Each functional takes the same structure, which r²SCAN+rVV10 in our DFT code relaxed, mostly from a learned potential's proposal. Each element's binding energies are tied to one measured line, so the functionals' agreement on their size shows little, and it's their changes between members that test them. The runs have a frozen core, and on our test molecules r²SCAN's 2p shifts of Al, Si, P and S were on average 6 to 7% larger than all-electron PySCF's, by up to 0.6 eV, and some metals' were off by as large a share or more. A small shift whose initial- and final-state parts nearly cancel can be off by a larger one. A member with unlike atoms of an element gives the sort that its note names. Unless the quantity names an element, that atom can be of another element from one member to the next, as the one that binds comes first. Outside metals each face has its own zero, its vacuum level, so a change of binding energy between faces includes that of their potentials, and spectra wouldn't show it as it stands. Members can differ in their site and coverage, and their own records have the known errors."], "members": [{"member": "TiI4", "note": "Its energy was slow to settle, probably as electrons drifted into a level that the hole pulls down, so every functional's value may include some or all of that transfer.", "r²SCAN": -2.23, "HSE06": -2.02, "PBEsol": -2.21}, {"member": "HfI4", "note": "4f7/2 of Hf in HfI4, bonded to 4 I, and to O of the surface; counted from free HfI4's Hf bonded to 4 I; its own record has a doubt; its sort is unchecked against measurements. Its energy was slow to settle, probably as electrons drifted into a level that the hole pulls down, so every functional's value may include some or all of that transfer.", "r²SCAN": -1.73, "HSE06": -1.71, "PBEsol": -1.77}], "agreement": {"margin": 0.1, "all methods": {"on_each_member's_sign": {"agree": 2, "disagree": 0}, "on_each_pair's_order": {"agree": 1, "disagree": 0}}, "HSE06 against r²SCAN": {"on_each_member's_sign": {"agree": 2, "disagree": 0}, "on_each_pair's_order": {"agree": 1, "disagree": 0}, "mean_difference": 0.115, "mean_absolute_difference_as_percent_of_the_mean_size": 5.8, "mean_absolute_difference_in_changes_between_members_as_percent_of_their_mean_size": 38.0}, "PBEsol against r²SCAN": {"on_each_member's_sign": {"agree": 2, "disagree": 0}, "on_each_pair's_order": {"agree": 1, "disagree": 0}, "mean_difference": -0.01, "mean_absolute_difference_as_percent_of_the_mean_size": 1.5, "mean_absolute_difference_in_changes_between_members_as_percent_of_their_mean_size": 12.0}}}, {"quantity": "I 3d5/2 binding energy from the clean face's vacuum level, in eV", "methods_and_checks": ["Plane-wave PAW DFT in VASP 6.6.1, as the difference of total energies with and without a core hole, corrected on a surface for the hole's periodic images. Each functional takes the same structure, which r²SCAN+rVV10 in our DFT code relaxed, mostly from a learned potential's proposal. Each element's binding energies are tied to one measured line, so the functionals' agreement on their size shows little, and it's their changes between members that test them. The runs have a frozen core, and on our test molecules r²SCAN's 2p shifts of Al, Si, P and S were on average 6 to 7% larger than all-electron PySCF's, by up to 0.6 eV, and some metals' were off by as large a share or more. A small shift whose initial- and final-state parts nearly cancel can be off by a larger one. A member with unlike atoms of an element gives the sort that its note names. Unless the quantity names an element, that atom can be of another element from one member to the next, as the one that binds comes first. Outside metals each face has its own zero, its vacuum level, so a change of binding energy between faces includes that of their potentials, and spectra wouldn't show it as it stands. Members can differ in their site and coverage, and their own records have the known errors."], "members": [{"member": "TiI4", "note": "Its energy was slow to settle, probably as electrons drifted into a level that the hole pulls down, so every functional's value may include some or all of that transfer.", "r²SCAN": 624.12, "HSE06": 624.24, "PBEsol": 624.13}, {"member": "HfI4", "note": "3d5/2 of I in HfI4, bonded to Hf; its sort is unchecked against measurements", "r²SCAN": 624.08, "HSE06": 624.13, "PBEsol": 624.12}], "agreement": {"margin": 0.1, "all methods": {"on_each_member's_sign": {"agree": 2, "disagree": 0}, "on_each_pair's_order": {"agree": 0, "disagree": 0, "too_close_to_tell": 1}}, "HSE06 against r²SCAN": {"on_each_member's_sign": {"agree": 2, "disagree": 0}, "on_each_pair's_order": {"agree": 0, "disagree": 0, "too_close_to_tell": 1}, "mean_difference": 0.085, "mean_absolute_difference_as_percent_of_the_mean_size": 0.0, "mean_absolute_difference_in_changes_between_members_as_percent_of_their_mean_size": null}, "PBEsol against r²SCAN": {"on_each_member's_sign": {"agree": 2, "disagree": 0}, "on_each_pair's_order": {"agree": 0, "disagree": 0, "too_close_to_tell": 1}, "mean_difference": 0.025, "mean_absolute_difference_as_percent_of_the_mean_size": 0.0, "mean_absolute_difference_in_changes_between_members_as_percent_of_their_mean_size": null}}}]}